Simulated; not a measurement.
{"formula": "Pu2Ru2CP2", "space_group": "C2/m", "property": "Mössbauer parameters", "of": {"nucleus": "99Ru"}, "method": {"name": "r²SCAN", "program": "dft", "known_error": "In our tests its isomer shifts missed 11 measured ones by 0.06 mm/s on average, of a range of 1.9."}, "notes": ["The parameters are for atoms at rest. Velocities are for the γ ray of 89.4 keV. The coupling is eQVzz, for the excited level's tabulated quadrupole moment Q of +231 mb (Stone, IAEA, INDC(NDS)-0833, 2021).", "The hyperfine field rests on the calculated magnetic order, leaves out its orbital and dipolar parts, which can be as large, and isn't given as a value. In our tests on two oxides, with parallel spins, it was 0.9 and 2.9 times the measured one.", "The isomer shift is against Ru metal, from the density at the nucleus by a straight line that is fitted to the measured shifts of 11 sites. Four of those are complex ions, which we calculated in salts of our own choice. We haven't compared this nucleus's calculated couplings with measured ones.", "Spin–orbit coupling is left out, which can move the gradients at and beside Pu. In our tests it moved some heavy elements' by next to nothing, and Bi's in Bi₂Se₃ by over half.", "The gradients are those of the magnetic state, whose order, uneven filling of the orbitals or slight distortion can give a site a gradient or an asymmetry that the structure's symmetry forbids.", "The remaining notes are on the crystal's structure and ground state.", "A partly filled 5f shell has several states in r²SCAN, and a calculation can end in one that is up to 0.1 eV per atom above the lowest, with another gap and another ranking of the magnetic orders. In our tests, r²SCAN's volumes for metals with moments on plutonium ran from 6% too small to 10% too large.", "The ground state's moments on plutonium are the spins alone, without the orbital moments that spin–orbit coupling brings. The real moments on plutonium, and their order, may be quite different, and in many such metals they vanish.", "DFT can miss strong correlation in the 5f bands of plutonium, so the real states at the Fermi level may be quite different.", "r²SCAN can give a metal moments that are too large, or that the real one lacks, and can choose the wrong order."], "structure": {"cell": {"a": 10.943, "b": 3.939, "c": 6.612, "beta": 123.96}, "sites": [["Pu", "4i", 0.4414, 0, 0.6835], ["Ru", "4i", 0.1954, 0, 0.0831], ["C", "2a", 0, 0, 0], ["P", "4i", 0.1871, 0, 0.7172]], "relaxed_in": "r²SCAN", "starting_structure": "a calculated one from the Alexandria database"}, "values": {"sites": {"Ru": {"isomer_shift_mm_per_s": -0.16, "quadrupole_coupling_mm_per_s": -0.1, "Vzz_1e21_V_per_m2": -1.31, "asymmetry": 0.38, "Vzz_axis": "along b", "contact_hyperfine_field_T": null}}}, "ground_state": {"method": "r²SCAN", "program": "dft", "energy_above_hull_meV_per_atom": 0, "magnetic_order": "antiferromagnetic"}, "notes_on_the_results": {"notes": ["At Ru the calculation gives a contact hyperfine field of size 0.3 T.", "By Löwdin's projections, Ru's d orbitals hold 7.25 electrons, and dxy + dx²−y² − (dxz + dyz)/2 − dz² is −0.09, with z along the axis of Vzz. These counts move charge from anions to cations, so they compare only between sites with like neighbours, and to about 0.03 electron. A positive imbalance makes Vzz more positive, but uneven p orbitals, which aren't counted, often outweigh it."]}, "run_times": {"this_property": ["r²SCAN single point with electric field gradients, 2 runs (14 atoms, spin-polarised): 44 s (432 k-points) and 79 s (864 k-points) on 16 vCPUs (AMD EPYC).", "r²SCAN single point (14 atoms, 432 k-points, spin-polarised): 50 s on 16 vCPUs (AMD EPYC).", "Together these used 46 vCPU-minutes."]}}